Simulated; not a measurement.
{"formula": "CaGe4O9", "space_group": "C2", "property": "refractive index and optical absorption", "method": {"name": "r²SCAN by independent particles, moved to HSE06's gap, without excitons, local fields, phonons or spin–orbit coupling", "program": "dft", "known_error": "In our tests on 54 crystals with direct gaps over 1.2 eV, it missed the refractive index measured below the gap by 3% on average, while Abbe numbers were about a quarter too high, and absorption near the edge was often only half the measured."}, "notes": ["The remaining notes are on the crystal's structure and ground state.", "The gap in r²SCAN is typically 20 to 30% too narrow, by our tests."], "values": {"refractive_index_at_long_wavelengths": 1.77, "electronic_permittivity": 3.12, "refractive_index_at_589_nm": 1.79, "refractive_index_at_589_nm_by_polarisation": {"at 10° from a": 1.78, "along b": 1.79, "nearly perpendicular to the ab plane": 1.8}, "birefringence_at_long_wavelengths": 0.021, "birefringence_at_589_nm": 0.022, "abbe_number": 52, "onset_of_direct_absorption_at_1_per_μm_eV": 5.26, "onset_above_band_gap_eV": 0.09, "onset_of_direct_absorption_at_10_per_μm_eV": 6.37, "direct_absorption_at_589_nm_per_μm": 0, "efficiency_of_an_ideal_solar_cell_0.5_μm_thick_by_direct_absorption_percent": 0.0}, "structure": {"cell": {"a": 7.209, "b": 11.119, "c": 4.715, "beta": 116.14}, "sites": [["Ca", "2a", 0, 0, 0], ["Ge", "2a", 0, 0.6866, 0], ["Ge", "2b", 0, 0.5106, 0.5], ["Ge", "4c", 0.2249, 0.2861, 0.3173], ["O", "2a", 0, 0.2296, 0], ["O", "4c", 0.1052, 0.8169, 0.8468], ["O", "4c", 0.1441, 0.5719, 0.8755], ["O", "4c", 0.2016, 0.4212, 0.4917], ["O", "4c", 0.2218, 0.6732, 0.4023]], "relaxed_in": "r²SCAN", "starting_structure": "a calculated one from the Open Quantum Materials Database"}, "ground_state": {"method": "r²SCAN", "program": "dft", "energy_above_hull_meV_per_atom": 27, "magnetic_order": "none"}, "notes_on_the_results": {"notes": ["Every transition is moved up by 1.16 eV, which makes the least direct gap 5.17 eV, as in HSE06. That is also its band gap.", "The transition across r²SCAN's least direct gap, at Γ, is allowed: its Kane energy 2|p|²/m is 1.7 eV, as a mean over polarisations.", "Some polarisation reaches 1 per μm at 5.18 eV, and at 5.43 eV all of them do, a spread of 0.25 eV.", "The onsets share the error of HSE06's gap. In our tests on crystals other than halides to which it gave 4 to 6 eV, HSE06 missed 14 measured band gaps by 0.4 eV on average, nearly always too narrow, and 28 edges of absorption by as much, either way."]}, "run_times": {"this_property": ["HSE06 single point with band energies (14 atoms, 36 k-points, bands at 3 k-points): 31 s on 16 vCPUs (AMD EPYC).", "r²SCAN single point with independent-particle optics, 2 runs (14 atoms, 96 k-points): 12 s (1 k-point for the optics, 29 empty bands) and 3.2 min (44 empty bands) on 4 vCPUs (AMD EPYC).", "Together these used 22 vCPU-minutes."]}}